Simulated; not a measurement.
{"formula": "Bi2O2(SeO4)", "space_group": "Ccce", "property": "point defect", "of": {"defect": "Sn on Bi's site"}, "method": {"name": "r²SCAN supercell at one k-point, searched from several starting structures in PBEsol, relaxed in VASP, given its energies by single points in our DFT code, corrected for its size, and set against HSE06's band edges", "program": "VASP 6.6.1 for the supercells' structures, with our DFT code for their energies, our DFT code for the band edges and the permittivity, and pydefect 0.10.1 for the correction", "known_error": "Twenty donors' levels were 0.15 eV from measured ones on average, but the seven deeper than 0.1 eV were 0.4 off and the worst 1.4; formation energies were 0.5 eV off for Schottky and Frenkel pairs, nearly all in halides, and a like calculation of neutral oxygen vacancies was 0.8 eV off. All those tests but the oxygen vacancies' had VASP's energies for the supercells, and not our DFT code's. The cells weren't relaxed again in our DFT code, which would usually change the energies only slightly. A capture's relaxation and emission peak are more sensitive to that."}, "notes": ["Charges from +1 to −1 were calculated, in a supercell of 72 atoms whose images lie 10.0 Å apart. There, at one mean-value k-point, away from Γ, VASP relaxed nine defect structures with PBEsol, and then, with r²SCAN, the best at each charge that the defect held. A relaxation stops, often at its first step in the second functional, once it is predicted to gain under 4 meV more in the first or 8 meV in the second, and that gain is counted. One that runs out of steps may have up to 50 meV left. The size correction (after Kumagai and Oba) uses a static permittivity of 23 to 63 by axis.", "Only the nearest neighbours are listed, so longer bonds may be left out. In such a compound of Bi, HSE06's gap may be too wide as well as too narrow, and the levels' depths err with it. The edges' error also passes into the formation energies of charged states, and of those with a shallow or localised carrier.", "The remaining notes are on the crystal's structure and ground state.", "With spin–orbit coupling a gap in r²SCAN is usually too narrow, so it needn't be nearer the real one than the gap without."], "caution": "Some of these results are doubtful; see the notes after them.", "values": {"host_band_gap_eV": 3.53, "stable_charges": [1, -1], "further_charges_may_be_stable": true, "transition_levels": [{"charges": "+1/-1", "above_valence_band_eV": 2.24, "below_conduction_band_eV": 1.28}], "formation_energy_with_fermi_level_at_valence_band_top_eV": {"+1": 0.51, "0": 2.82, "-1": 5.0}, "formation_energy_with_fermi_level_in_mid_gap_eV": 2.27, "growth_for_these_energies": {"chemical_potentials_from_elements_at_0_K_eV": {"Sn": -5.04, "Bi": -3.07}, "in_equilibrium_with": ["the phases into which the crystal would decompose, in its place", "solid Bi₁₄O₁₆(SeO₄)₅ (structure by analogy)", "solid Bi₂O(SeO₄)₂ (structure by analogy)", "solid SnO₂ from the Materials Project", "solid Bi₂O₂(SeO₃) from the Materials Project"]}, "capture_of_a_carrier": {"charge_before": -1, "captures": "hole", "zero_phonon_line_eV": 2.18, "relaxation_energy_eV": 1.14, "mean_phonon_energy_meV": 46, "huang_rhys_factor": 25.0, "classical_barrier_to_nonradiative_capture_eV": 0.24, "emission_peak_if_radiative_eV": 1.04, "emission_width_at_300_K_eV": 0.64}}, "structure": {"origin_choice": 2, "cell": {"a": 5.727, "b": 15.221, "c": 5.746}, "sites": [["Bi", "8f", 0, 0.5788, 0.25], ["Se", "4a", 0, 0.25, 0.25], ["O", "8h", 0.25, 0, 0.0116], ["O", "16i", 0.1569, 0.1803, 0.4063]], "relaxed_in": "r²SCAN", "starting_structure": "a guess, made by putting other elements into another crystal's structure, and relaxing or resizing it with learned potentials"}, "ground_state": {"method": "r²SCAN", "program": "our DFT code", "energy_above_hull_meV_per_atom": 9, "magnetic_order": "none"}, "notes_on_the_results": {"notes": ["Aligned by the mean electrostatic potential, HSE06's valence-band top lies 0.53 eV below r²SCAN's, and its conduction-band bottom 0.29 eV above r²SCAN's, whose gap is 2.70 eV with the supercell's settings. These values leave out spin–orbit coupling, which narrows the ground state's gap by 0.48 eV. Unless it is said below, a deep level stays put while those edges move, so its depth changes by that edge's shift.", "The formation energies and levels are from single points in our DFT code with r²SCAN, at the same k-point, on the structures that VASP relaxed: the perfect cell's and the defect's at charges of +1, 0 and −1. The elements' energies are our DFT code's too, as the chemical potentials are. The structures, the spins, the orbitals that decide which states count and the relaxation that follows a capture are VASP's. So are r²SCAN's own gap and band edges above, and the energy by which the perfect crystal traps a carrier, which therefore compares only roughly with the energies here.", "The level (+1/−1) takes more than one electron at once, but there the charge 0 lies 0.07 eV higher, so near that a negative U isn't shown.", "At a charge of −1, it has 8 O at 2.40 to 2.74 Å, where Bi had 8 O at 2.32 to 2.66 Å. At a charge of +1, it has 8 O at 2.13 to 2.52 Å, where Bi had 8 O at 2.32 to 2.66 Å.", "By these energies the crystal can't form from O₂ at 1000 K and 1 bar (−1.10 eV for O), so, of the growths that its competing phases allow, the one that needs the least of that gas is taken, whether or not it is the best. These energies put the crystal 9 meV per atom above its competing phases of other formulas, which is within the functional's error, so it is taken as level with them, which narrows the chemical potentials' range or fixes them.", "At a charge of −1 the defect can capture a hole from the valence-band top, which frees 2.18 eV. The atoms then move, by 3.2 amu^½ Å in mass-weighted distance, and give 1.14 eV to phonons, so the emission peaks at 1.04 eV. Of that relaxation, 0.33 eV is the correction for the cell's size, mostly for the ions' polarisation beyond it. The motion and its forces are only those within the cell. By the forces that set off that motion, the phonons' mean energy is 46 meV, and so the Huang–Rhys factor is 25. That makes the band 0.54 eV wide at half its height in the cold, and 0.64 eV at 300 K. The two states' parabolas cross 0.24 eV up, which is the classical barrier to capture without light. Any error in HSE06's gap passes into these energies. This capture is at the level (0/−1), 2.18 eV above the valence-band top and 1.35 eV below the conduction-band bottom. That isn't among the levels above, since the state at a charge of 0 misses being stable by 0.07 eV where it comes nearest. In that state, with one unpaired electron and 46% of the atoms' spin on one Sn, it has 8 O at 2.18 to 2.75 Å, where Bi had 8 O at 2.32 to 2.66 Å. Stiff modes rule the phonons' mean energy, so the Huang–Rhys factor is a lower bound. The hole is taken from its band's edge, though by this method it first traps itself in this crystal, by 0.65 eV, which would lower the zero-phonon line by as much. In our tests in GaN, this method's emission peaks were 0.15 to 0.9 eV too low.", "The remaining notes are on the crystal's structure and ground state.", "Without spin–orbit coupling, a wide gap in r²SCAN of an oxide of Bi is typically within about 10% of the measured edge of absorption."]}, "run_times": {"this_property": ["Our DFT code, r²SCAN single point, 2 runs (18 atoms): 10 s (36 k-points) and 22 s (160 k-points) on 4 vCPUs (AMD EPYC).", "Our DFT code, HSE06 single point with band energies (18 atoms, 36 k-points, bands at 3 k-points): 70 s on 16 vCPUs (AMD EPYC).", "Our DFT code, r²SCAN single point with band energies (18 atoms, 72 k-points, bands at 4 k-points): 17 s on 4 vCPUs (AMD EPYC).", "Our DFT code, r²SCAN DFPT Γ-point phonons, permittivity and Born charges with their ground state (18 atoms, 75 k-points, further k-points of its own for the field's response): 56 s on 16 vCPUs (AMD EPYC).", "pydefect, finite-size charge corrections, 9 runs: 2 s each on 4 vCPUs (AMD EPYC), summing to 18 s.", "Our DFT code, r²SCAN single point, 4 runs (72 atoms, 1 k-point): from 25 s (charged cell) to 58 s on 4 vCPUs (Intel Xeon), summing to 2.5 min.", "Its runs, timed or not, include those on the perfect crystal, and any on an element, but not those behind its hull of competing phases."]}}